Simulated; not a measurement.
{"formula": "InOCl", "space_group": "Pmmn", "property": "electric field gradients and quadrupole couplings", "method": {"name": "r²SCAN+rVV10", "program": "dft", "known_error": "In our tests on 74 crystals, 83 quadrupole couplings of various elements lay typically 10% from the measured ones, and within 25% four times in five, though small ones can be far off."}, "notes": ["The gradients are for atoms at rest. Vzz is the tensor's principal value of largest size. A coupling is the size of eQVzz/h, for the isotope's tabulated quadrupole moment Q (Stone, IAEA, INDC(NDS)-0833, 2021).", "Spin–orbit coupling is left out, which can move the gradients at and beside In. In our tests it moved some heavy elements' by next to nothing, and Bi's in Bi₂Se₃ by over half.", "The remaining notes are on the crystal's structure and ground state.", "The gap in r²SCAN+rVV10 is typically 20 to 30% too narrow, by our tests."], "caution": "Some of these results are doubtful; see the notes after them.", "values": {"sites": {"In": {"Vzz_1e21_V_per_m2": -5.95, "asymmetry": 0.85, "isotope": "115In", "quadrupole_coupling_size_MHz": 111, "highest_NQR_line_MHz": 17.4}, "O": {"Vzz_1e21_V_per_m2": 3.05, "asymmetry": 0.28, "isotope": "17O", "quadrupole_coupling_size_MHz": 1.89, "highest_NQR_line_MHz": 0.558}, "Cl": {"Vzz_1e21_V_per_m2": -10.8, "asymmetry": 0.29, "Vzz_axis": "along b", "isotope": "35Cl", "quadrupole_coupling_size_MHz": 21.3, "highest_NQR_line_MHz": 10.8}}}, "structure": {"origin_choice": 2, "cell": {"a": 3.533, "b": 4.077, "c": 8.064}, "sites": [["In", "2a", 0.25, 0.25, 0.1233], ["O", "2b", 0.25, 0.75, 0.0459], ["Cl", "2b", 0.25, 0.75, 0.6535]], "relaxed_in": "r²SCAN+rVV10", "starting_structure": "a calculated one from the Materials Project"}, "ground_state": {"method": "r²SCAN+rVV10", "program": "dft", "energy_above_hull_meV_per_atom": 0, "magnetic_order": "none"}, "notes_on_the_results": {"notes": ["By Löwdin's projections, Cl's p orbital along the axis of Vzz holds 1.92 electrons, and the two across it 1.73 each on average. These counts move charge from anions to cations, so they compare only between sites with like neighbours, and to about 0.03 electron. In our tests an imbalance of under 0.2 electron followed the gradient poorly.", "Where the asymmetry is near 1, Vzz's sign and axis say little.", "The remaining notes are on the crystal's structure and ground state.", "Learned potentials relaxed some other structures of this formula and put them higher, and DFT didn't calculate them, so one may still be lower."]}, "run_times": {"this_property": ["r²SCAN+rVV10 single point with electric field gradients (6 atoms, 336 k-points): 7 s on 4 vCPUs (AMD EPYC).", "r²SCAN+rVV10 single point (6 atoms, 336 k-points): 9 s on 4 vCPUs (AMD EPYC).", "Together these used 64 vCPU-seconds."]}}